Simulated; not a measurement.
{"formula": "Fe2Ga2S5", "space_group": "P6_3/mmc", "property": "magnetic ground state among collinear orders", "method": {"name": "r²SCAN+rVV10", "program": "dft", "known_error": "On metals of V to Ni other than oxides and halides in our tests, it told rightly whether a magnet has a net moment or is an antiferromagnet in 82 of 96, made strong magnets' net moments 14% too large on average, and gave moments to 13 of 22 that have no magnetic order. Its competing phases and elements may have used one too. Put on one zero, their energies agreed within 0.13 meV per atom in nine of ten, but about one magnetic run in fifty ended in another state."}, "notes": ["The moments are spins alone, and a site's is that within a sphere whose radius is about 0.4 of its atom's shortest bond.", "A label such as S1 counts that element's sites, in the structure's order.", "Without a U, r²SCAN+rVV10 can turn an insulating sulfide or selenide with moments into a metal, as r²SCAN did GaV₄S₈ in our tests, though most such metals had no gap in HSE06 either.", "r²SCAN+rVV10 can give a metal moments that are too large, or that the real one lacks, and can choose the wrong order."], "caution": "Some of these results are doubtful; see the notes after them.", "structure": {"cell": {"a": 3.638, "c": 29.57}, "sites": [["Fe", "4e", 0, 0, 0.2063], ["Ga", "4f", "1/3", "2/3", 0.5881], ["S", "2c", "1/3", "2/3", 0.25], ["S", "4f", "1/3", "2/3", 0.0537], ["S", "4f", "1/3", "2/3", 0.6624]], "relaxed_in": "r²SCAN+rVV10", "starting_structure": "a calculated one from the Materials Project"}, "values": {"magnetic_order": "antiferromagnetic", "kind_of_order_is_decided_in_this_method": false, "net_moment_μB_per_formula_unit": 0.0, "site_moments_μB": {"Fe": [3.32, -3.32], "S1": [0.05, -0.05], "S3": [0.03, -0.03]}, "list_of_orders": [{"order": "the ground state's order (spins opposed in none of the Fe–Fe pairs at 2.83 Å, 2/3 at 3.60 Å, 2/3 at 4.58 Å and none at 12.25 Å)", "energy_meV_per_magnetic_atom": -58}, {"order": "spins opposed in none of the Fe–Fe pairs at 2.83 Å, 2/3 at 3.60 Å, 2/3 at 4.58 Å and all at 12.25 Å", "energy_meV_per_magnetic_atom": -58}, {"order": "spins opposed in half of the Fe–Fe pairs at 2.83 Å, none at 3.60 Å, half at 4.58 Å and half at 12.25 Å", "energy_meV_per_magnetic_atom": -19.3}, {"order": "spins opposed in all of the Fe–Fe pairs at 2.83 Å, 2/3 at 3.60 Å, 1/3 at 4.58 Å and none at 12.25 Å", "energy_meV_per_magnetic_atom": -18.0}, {"order": "parallel spins", "energy_meV_per_magnetic_atom": 0}]}, "ground_state": {"method": "r²SCAN+rVV10", "program": "dft", "energy_above_hull_meV_per_atom": 41}, "notes_on_the_results": {"notes": ["By their coarse meshes of k-points, the list's energies can be several meV off.", "The magnetic order is undecided, since the states that were compared may fill their orbitals differently. The values are for the one that ends lowest. Spins are parallel out to 2.59 Å, and opposed in 2/3 of the Fe–Fe pairs at 3.64 Å and in 2/3 at 4.46 Å. The spins form alternating (100) layers, 3.2 Å apart.", "This is the lowest state found from ten collinear starts. The list's distances and energies, per Fe, are from rougher runs with fewer k-points, on the structure relaxed from parallel spins. With the two compared states relaxed and with the full k-points, this state lies 115 meV per Fe below parallel spins. The list leaves out further states, from −18.0 up.", "This order drops a symmetry axis through the Fe ions, whose partly filled d level can then take a filling of its orbitals that parallel spins may have missed. So its difference from parallel spins may not be a coupling of the spins, and the order is in doubt.", "In its magnetic order, a distortion strains the crystal by up to 0.9% and shifts atoms by up to 0.10 Å, which is averaged out in the structure that is given. Before that averaging, Fe has 6 S at 2.43 to 2.51 Å."]}}